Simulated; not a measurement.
{"material": "amorphous InGaZnO₄", "defect": "W in place of Ga", "method": "These results are calculated by density functional theory, in the hybrid HSE06 unless a key names another functional. The film is modelled by 6 periodic cells, with no surface, which were chosen from 8 for a low energy and a wide gap. First the learned potential PET-MAD-S 1.6 quenched them from the melt at about 60 K/ps, with springs to keep hot anions from pairing. r²SCAN then aged each by keeping whichever of over 100 local disturbances lowered it, and r²SCAN+rVV10 relaxed it to zero stress. Plain r²SCAN then relaxed its atoms once more. Each site is a random Ga atom of a cell. The film only relaxes about the defect, and isn't melted or annealed with it, so an impurity that was there during growth may be bonded otherwise. Our plane-wave PAW DFT code relaxed each charge at fixed volume and spin, first in r²SCAN (500 eV) from distorted starts and from the neighbouring charges' structures, and then in HSE06 (450 eV) from the best of those, at the k-point (¼, ¼, ¼), with Γ too for the band edges. Spin–orbit coupling and zero-point motion are left out. Charged cells have Kumagai and Oba's correction, and vertical levels that of Gake et al., both in our own code, with the film's dielectric constants from perturbation theory in r²SCAN, at Γ in one to three of its cells. A carrier that is trapped away from the defect gets a point charge of its own, even in a neutral cell. With a distant carrier the correction is rough, and can be off by more than the error stated below.", "known_error": "In our tests, mostly on vacancies, H and main-group guests in oxides and nitrides, a site's thermodynamic level in HSE06 moved by 0.05 eV in VASP at the same structures (root mean square), by 0.2 in a cell four times as large, and by 0.2 with 60% more starts, which moved a mean of six sites by 0.1. Most hardly moved, and a few by 1 eV or more. Those starts moved HSE06's vertical levels by 0.4 eV, and formation energies in both HSE06 and r²SCAN by 0.2, apart from two sites in Si₃N₄. Where we compared them, HSE06's gaps of such cells lay from about 1.5 eV under measured ones (SiO₂ and AlN) to about 1 over (Nb₂O₅), so whether a level near an edge is in a real film's gap isn't settled.", "check_against_measurements": "In HSE06, eleven vertical levels in amorphous oxides were 0.9 eV from measured absorption, photoemission and detrapping energies (root mean square), which misses our bar of 0.6, though an absorption also has the attraction that these leave out. The error in a change was 1.2 eV, against 2.1 for predicting none. HSE06's thermodynamic levels in two silicate glasses failed against redox potentials in melts: under 80% of pairs were in order, and changes were worse than predicting none. A melt compensates each charge and these cells don't, and the errors follow the defect's charge, by about 1 eV for each unit.", "definitions": "A level is the Fermi level at which two relaxed charges are equal in energy, whatever barrier lies between them. A vertical level keeps the atoms of its first charge, and has no attraction between electron and hole. Each method's edges are its own highest filled and lowest empty levels of the same cell with nothing added. They can be tail states, and they and the film's own traps can lie on the miscoordinated atoms that a fast quench leaves. U is the level at which a charge gains an electron less that at which it loses one. It is given only at sites where every carrier is on or beside the defect, and the spin on the W changes in both steps with no bond between anions made or broken, so its mean needn't be the difference of the mean levels. A carrier counts as spread if under about half of it lies in a sphere of 15 atoms' volume. So small a cell can't hold a shallow, hydrogen-like state. A state with no unpaired electron is spin-restricted. Each method has its own state of each charge, which is the lowest that it found, except that one with a spread carrier has to be 0.7 eV lower to count, and one with a carrier trapped elsewhere 0.5 eV. Charges that weren't tried can be lower, as the film itself can trap further carriers. A bond is any contact within 0.45 Å of the covalent radii's sum that no third atom bridges at over 80°. But two cations, or two anions, that have two N or O neighbours in common count as bonded only if they share a filled orbital near the gap. Formation energies have the Fermi level at the method's own valence edge, and exchange atoms with bcc W and α-Ga. They leave out what the glass itself gained, where undoing the defect shows a gain. If the W held all the change, its formal valence would be the charge plus 3. An atom's spin or share is that in its Voronoi cell. Where a state lists contacts between the film's cations, two that have an N or O neighbour in common appear only if they share a filled orbital near the gap. A real bond can be missing from that list.", "charges_tried": ["+3", "+2", "+1", "0", "−1"], "site": "1 of 6", "place_angstrom": [0.41, 10.18, 9.8], "bonds_of_the_Ga_that_was_there_in_r2scan": "O at 1.81, O at 1.85, O at 1.88, O at 1.90 Å", "the_host_cells_atoms_by_number_of_bonds_in_r2scan": {"Ga": {"4": 6, "5": 8, "6": 1}, "In": {"5": 6, "6": 9}, "O": {"2": 1, "3": 20, "4": 38, "5": 1}, "Zn": {"4": 11, "5": 3, "6": 1}}, "structure_before_relaxing_made_from_the_r2scan_host": {"lattice_angstrom": [[10.942, -0.154, -0.306], [-0.154, 10.827, 0.158], [-0.302, 0.157, 10.75]], "positions_angstrom": {"Ga1": [3.92, 10.62, 8.98], "Ga2": [4.67, 2.75, 1.48], "Ga3": [8.18, 0.43, 5.32], "Ga4": [5.01, 9.77, 6.33], "Ga5": [4.98, 7.7, 8.51], "Ga6": [7.88, 6.59, 10.1], "Ga7": [2.89, 10.76, 1.01], "Ga8": [5.82, 5.01, 3.67], "Ga9": [0.45, 5.38, 10.34], "Ga10": [8.26, 3.6, 6.56], "Ga11": [8.92, 6.56, 2.73], "Ga12": [6.26, 7.88, 3.9], "Ga13": [7.44, 6.81, 6.64], "Ga14": [8.37, 9.06, 1.46], "In15": [-0.2, 1.94, 5.29], "In16": [5.55, 2.37, 5.08], "In17": [5.66, 10.84, 2.97], "In18": [5.35, 5.43, 0.11], "In19": [1.69, 7.91, 7.05], "In20": [1.86, 0.28, 6.72], "In21": [2.35, 1.67, 3.27], "In22": [3.07, 6.03, 2.58], "In23": [0.12, 4.09, 2.6], "In24": [2.75, 7.51, -0.29], "In25": [2.45, 4.02, 5.53], "In26": [0.57, 8.9, 2.4], "In27": [7.82, 9.44, 8.82], "In28": [8.68, 3.73, 10.2], "In29": [10.15, 1.23, 0.97], "O30": [9.84, 9.07, 9.24], "O31": [10.08, 5.34, 3.38], "O32": [4.79, 6.64, 4.02], "O33": [7.09, 9.92, 10.76], "O34": [3.82, 6.34, 9.24], "O35": [3.52, 3.52, 7.54], "O36": [9.29, 3.31, 8.1], "O37": [1.39, 9.42, 11.23], "O38": [9.79, 8.13, 3.26], "O39": [4.58, 4.26, 5.17], "O40": [9.6, 5.67, 9.81], "O41": [1.33, 4.12, 9.21], "O42": [6.87, 3.57, 4.03], "O43": [8.33, 0.29, 7.45], "O44": [0.33, 1.56, 7.42], "O45": [2.93, 1.9, 1.26], "O46": [1.66, 6.07, 0.93], "O47": [4.3, 7.04, 1.15], "O48": [4.81, 9.42, 4.46], "O49": [6.53, 3.07, 7.01], "O50": [3.78, 11.0, 7.17], "O51": [2.11, 4.25, 3.4], "O52": [8.77, 2.26, 5.42], "O53": [2.21, -0.34, 2.62], "O54": [9.93, 10.03, 1.48], "O55": [2.04, 1.89, 5.3], "O56": [8.43, 5.36, 6.09], "O57": [6.29, 0.52, 5.81], "O58": [7.02, 4.96, 10.36], "O59": [2.82, 0.84, 9.75], "O60": [5.72, 6.28, 7.21], "O61": [6.14, 7.41, 10.08], "O62": [4.22, 3.69, 10.53], "O63": [6.76, 8.94, 2.45], "O64": [2.45, 5.96, 6.43], "O65": [1.06, 6.87, 9.0], "O66": [7.18, 8.17, 5.47], "O67": [4.83, 4.52, 2.15], "O68": [5.95, 9.24, 7.88], "O69": [6.26, 1.79, 1.43], "O70": [7.18, 6.3, 3.23], "O71": [4.48, 1.68, 3.42], "O72": [1.47, 9.47, 5.53], "O73": [0.13, 1.08, 10.25], "O74": [8.47, 7.42, 11.72], "O75": [7.66, 0.65, 3.5], "O76": [-0.36, 7.47, 6.56], "O77": [9.75, 10.63, 5.23], "O78": [3.97, 8.96, 9.68], "O79": [1.44, 9.65, 8.36], "O80": [11.18, 1.84, 2.84], "O81": [5.44, 1.08, 9.13], "O82": [4.58, 10.18, 1.33], "O83": [0.31, 4.06, 5.92], "O84": [2.0, 7.68, 3.3], "O85": [8.15, 7.33, 8.29], "O86": [9.11, 3.06, 1.6], "O87": [3.84, 8.24, 6.88], "O88": [8.72, 1.49, -0.64], "O89": [0.32, 3.55, 0.58], "Zn90": [0.23, 3.51, 7.78], "Zn91": [1.79, 2.4, -0.31], "Zn92": [9.68, 1.3, 8.42], "Zn93": [5.19, 4.44, 7.19], "Zn94": [7.72, 2.47, 2.73], "Zn95": [6.65, 0.99, 10.67], "Zn96": [2.66, 5.19, 8.29], "Zn97": [6.65, 1.21, 7.69], "Zn98": [10.31, 8.85, 5.02], "Zn99": [5.57, 8.6, 0.63], "Zn100": [10.29, 5.62, 5.32], "Zn101": [4.0, 2.49, 9.1], "Zn102": [2.89, 9.17, 4.14], "Zn103": [4.2, 6.64, 5.83], "Zn104": [10.15, 7.34, 8.29], "W105": [0.41, 10.18, 9.8]}}, "gap_in_hse06_ev": 2.77, "gap_in_r2scan_ev": 1.57, "levels": [{"charges": "+3/+2", "above_valence_edge_in_hse06_ev": 3.0, "below_conduction_edge_in_hse06_ev": -0.23, "above_valence_edge_in_r2scan_ev": 2.04, "notes_on_hse06": ["Here it lies above the conduction edge, so charge +2 is at best metastable.", "Here a carrier lies mainly on the film's atoms beyond the defect's first neighbours at charge +2, in a trap that the film has anyway or that the defect made."]}, {"charges": "+2/+1", "above_valence_edge_in_hse06_ev": 1.75, "below_conduction_edge_in_hse06_ev": 1.02, "above_valence_edge_in_r2scan_ev": 0.96, "notes_on_hse06": ["Here a carrier lies mainly on the film's atoms beyond the defect's first neighbours at charge +2 and +1, in a trap that the film has anyway or that the defect made."]}, {"charges": "+1/0", "above_valence_edge_in_hse06_ev": null, "below_conduction_edge_in_hse06_ev": null, "notes_on_hse06": ["Here there is no value, as a carrier is spread over the cell at charge 0."]}, {"charges": "0/−1", "above_valence_edge_in_hse06_ev": null, "below_conduction_edge_in_hse06_ev": null, "notes_on_hse06": ["Here there is no value, as a carrier is spread over the cell at charge 0 and −1."]}, {"charges": "+3/+1", "above_valence_edge_in_hse06_ev": 2.37, "below_conduction_edge_in_hse06_ev": 0.4, "above_valence_edge_in_r2scan_ev": 1.5, "notes_on_hse06": ["Here a carrier lies mainly on the film's atoms beyond the defect's first neighbours at charge +1, in a trap that the film has anyway or that the defect made."]}], "states_in_hse06": [{"charge": "+3", "unpaired_electrons": 0, "lowest_of_the_charges_tried_at_fermi_levels": "below 2.37 eV", "formation_energy_in_r2scan_ev": -4.77, "correction_included_in_hse06_ev": 1.53, "bonds_of_the_added_W": "O at 1.75, O at 1.87, O at 1.88, O at 1.88, O at 2.05, O at 2.25 Å", "unpaired_electrons_tried_in_either_method": [0], "starts": {"HSE06": 2, "r²SCAN": 7}, "largest_force_ev_per_angstrom": 0.028, "relaxed_positions_of_atoms_that_moved_over_0.15_angstrom": {"In15": [-0.31, 1.94, 5.12], "In19": [1.61, 7.88, 6.8], "In20": [1.84, 0.17, 6.48], "In26": [0.5, 9.07, 3.12], "In27": [7.66, 9.44, 8.86], "In29": [10.05, 1.16, 1.11], "O30": [9.9, 9.69, 9.28], "O37": [1.42, 9.57, 10.93], "O38": [9.59, 8.1, 3.36], "O43": [8.18, 0.26, 7.46], "O44": [0.46, 1.18, 8.0], "O54": [9.97, 10.01, 1.69], "O55": [1.86, 1.85, 5.3], "O56": [8.49, 5.37, 6.28], "O59": [2.71, 0.76, 9.68], "O66": [7.45, 8.15, 5.43], "O72": [1.51, 9.44, 5.27], "O73": [0.3, 1.19, 10.6], "O79": [1.34, 9.62, 8.21], "O83": [0.29, 3.9, 6.03], "O85": [8.25, 7.5, 8.31], "O89": [0.26, 3.73, 0.6], "Zn90": [0.27, 3.28, 7.88], "Zn91": [1.82, 2.67, -0.08], "Zn92": [9.39, 1.32, 8.45], "Zn97": [6.49, 1.25, 7.66], "Zn98": [9.44, 8.69, 5.21], "Zn102": [3.12, 9.07, 3.97], "Zn104": [10.12, 6.95, 8.11], "W105": [0.55, 10.58, 9.61]}}, {"charge": "+2", "unpaired_electrons": 1, "carriers": "some trapped elsewhere in the film", "formation_energy_in_r2scan_ev": -2.73, "correction_included_in_hse06_ev": 0.95, "bonds_of_the_added_W": "O at 1.76, O at 1.87, O at 1.91, O at 1.92, O at 1.93, O at 2.26 Å", "shortest_new_or_shortened_unbridged_contacts_between_the_films_cations": ["In15–In20 at 2.85 Å"], "atoms_with_most_spin": [{"atom": "In15", "spin": 0.22, "from_the_added_atom_angstrom": 4.6, "bonds": "O at 2.05, O at 2.14, O at 2.14, O at 2.27, In at 2.85 Å"}, {"atom": "In20", "spin": 0.2, "from_the_added_atom_angstrom": 3.4, "bonds": "O at 2.06, O at 2.11, O at 2.14, O at 2.17, In at 2.85 Å"}, {"atom": "O55", "spin": 0.12, "from_the_added_atom_angstrom": 5.1, "bonds": "In at 2.08, In at 2.13, In at 2.14, In at 2.45 Å"}], "other_minima": [{"uncorrected_energy_over_this_in_hse06_ev": -0.06, "unpaired_electrons": 1, "carriers": "some spread over the cell"}], "unpaired_electrons_tried_in_either_method": [1], "starts": {"HSE06": 3, "r²SCAN": 11}, "largest_force_ev_per_angstrom": 0.037, "relaxed_positions_of_atoms_that_moved_over_0.15_angstrom": {"Ga3": [8.01, 0.48, 5.31], "In15": [-0.28, 1.71, 5.33], "In16": [5.23, 2.39, 5.09], "In19": [1.61, 7.94, 6.82], "In20": [1.99, 0.3, 6.31], "In23": [0.11, 4.03, 2.74], "In26": [0.5, 9.07, 3.18], "In29": [10.08, 1.13, 1.21], "O30": [9.92, 9.66, 9.25], "O37": [1.46, 9.61, 10.86], "O38": [9.6, 8.05, 3.38], "O42": [6.77, 3.51, 4.15], "O43": [8.09, 0.28, 7.49], "O44": [0.28, 1.31, 8.21], "O48": [4.96, 9.39, 4.42], "O54": [9.96, 9.98, 1.75], "O55": [2.83, 1.96, 5.27], "O57": [6.15, 0.56, 5.72], "O59": [2.69, 0.83, 9.62], "O65": [1.1, 7.0, 8.89], "O66": [7.41, 8.08, 5.42], "O68": [5.96, 9.12, 7.73], "O71": [4.59, 1.68, 3.23], "O72": [1.55, 9.44, 5.24], "O73": [0.38, 1.11, 10.8], "O77": [9.53, 10.49, 5.41], "O79": [1.33, 9.8, 8.11], "O80": [11.27, 1.78, 2.99], "O83": [0.33, 3.79, 6.03], "O85": [8.26, 7.46, 8.31], "O86": [9.16, 2.97, 1.75], "O88": [8.83, 1.49, -0.5], "O89": [0.25, 3.74, 0.69], "Zn90": [0.15, 3.38, 7.93], "Zn91": [1.76, 2.66, -0.07], "Zn92": [9.28, 1.37, 8.46], "Zn96": [2.53, 5.29, 8.27], "Zn97": [6.4, 1.22, 7.61], "Zn98": [9.37, 8.6, 5.24], "Zn100": [10.28, 5.45, 5.37], "Zn102": [3.15, 9.06, 3.91], "Zn104": [10.15, 6.97, 8.15], "W105": [0.52, 10.66, 9.56]}}, {"charge": "+1", "unpaired_electrons": 0, "carriers": "some trapped elsewhere in the film", "lowest_of_the_charges_tried_at_fermi_levels": "above 2.37 eV", "formation_energy_in_r2scan_ev": -1.77, "correction_included_in_hse06_ev": 0.48, "bonds_of_the_added_W": "O at 1.76, O at 1.85, O at 1.88, O at 1.94, O at 1.96, O at 2.28 Å", "shortest_new_or_shortened_unbridged_contacts_between_the_films_cations": ["In15–In20 at 2.66 Å"], "trapped_pairs": [{"what": "a pair of electrons", "mainly_on": [{"atom": "In15", "share": 0.19, "from_the_added_atom_angstrom": 4.4, "bonds": "O at 2.08, O at 2.17, O at 2.22, O at 2.43, In at 2.66 Å"}, {"atom": "In20", "share": 0.19, "from_the_added_atom_angstrom": 3.5, "bonds": "O at 2.07, O at 2.16, O at 2.23, O at 2.26, In at 2.66 Å"}, {"atom": "O55", "share": 0.1, "from_the_added_atom_angstrom": 5.3, "bonds": "In at 2.09, In at 2.12, In at 2.20, In at 2.23 Å"}]}], "other_minima": [{"uncorrected_energy_over_this_in_hse06_ev": 1.14, "unpaired_electrons": 2, "carriers": "some away from the defect"}, {"uncorrected_energy_over_this_in_hse06_ev": 1.22, "unpaired_electrons": 2, "carriers": "some away from the defect"}, {"uncorrected_energy_over_this_in_hse06_ev": 1.9, "unpaired_electrons": 0, "carriers": "on or beside the defect"}], "unpaired_electrons_tried_in_either_method": [0, 2], "starts": {"HSE06": 6, "r²SCAN": 19}, "largest_force_ev_per_angstrom": 0.044, "relaxed_positions_of_atoms_that_moved_over_0.15_angstrom": {"Ga3": [7.99, 0.48, 5.26], "In15": [-0.22, 1.58, 5.44], "In16": [5.22, 2.39, 5.08], "In19": [1.62, 7.95, 6.83], "In20": [1.99, 0.35, 6.26], "In23": [0.11, 4.0, 2.8], "In26": [0.5, 9.07, 3.23], "In28": [8.73, 3.74, 10.39], "In29": [10.11, 1.12, 1.27], "O30": [9.91, 9.63, 9.29], "O35": [3.45, 3.63, 7.61], "O37": [1.49, 9.59, 10.88], "O38": [9.59, 8.03, 3.41], "O39": [4.56, 4.46, 5.23], "O42": [6.77, 3.51, 4.16], "O43": [8.07, 0.28, 7.54], "O44": [0.21, 1.34, 8.41], "O46": [1.79, 6.12, 0.84], "O48": [4.97, 9.39, 4.41], "O54": [9.95, 9.96, 1.79], "O55": [3.05, 2.03, 5.25], "O57": [6.16, 0.55, 5.71], "O58": [7.1, 4.98, 10.49], "O59": [2.68, 0.84, 9.62], "O65": [1.12, 7.0, 8.9], "O66": [7.37, 8.03, 5.42], "O68": [5.97, 9.11, 7.73], "O69": [6.4, 1.83, 1.33], "O71": [4.63, 1.69, 3.18], "O72": [1.59, 9.38, 5.24], "O73": [0.46, 1.03, 10.95], "O77": [9.43, 10.41, 5.42], "O79": [1.32, 9.81, 8.14], "O80": [11.29, 1.78, 3.02], "O83": [0.34, 3.86, 6.08], "O85": [8.27, 7.45, 8.32], "O86": [9.16, 2.98, 1.78], "O88": [8.85, 1.49, -0.44], "O89": [0.24, 3.73, 0.72], "Zn90": [0.13, 3.39, 7.93], "Zn91": [1.72, 2.61, -0.06], "Zn92": [9.22, 1.39, 8.5], "Zn96": [2.52, 5.3, 8.29], "Zn97": [6.37, 1.2, 7.59], "Zn98": [9.33, 8.54, 5.26], "Zn100": [10.31, 5.45, 5.4], "Zn102": [3.16, 9.05, 3.9], "Zn104": [10.17, 6.98, 8.17], "W105": [0.51, 10.65, 9.58]}}, {"charge": "0", "unpaired_electrons": 1, "carriers": "some spread over the cell", "bonds_of_the_added_W": "O at 1.76, O at 1.85, O at 1.88, O at 1.95, O at 1.96, O at 2.27 Å", "shortest_new_or_shortened_unbridged_contacts_between_the_films_cations": ["In15–In20 at 2.65 Å"], "atoms_with_most_spin": [{"atom": "W105", "spin": 0.07}], "other_minima": [{"uncorrected_energy_over_this_in_hse06_ev": 0.84, "unpaired_electrons": 1}, {"uncorrected_energy_over_this_in_hse06_ev": 0.91, "unpaired_electrons": 1}, {"uncorrected_energy_over_this_in_hse06_ev": 1.3, "unpaired_electrons": 3}, {"uncorrected_energy_over_this_in_hse06_ev": 1.39, "unpaired_electrons": 3}, {"uncorrected_energy_over_this_in_hse06_ev": 1.53, "unpaired_electrons": 3}], "unpaired_electrons_tried_in_either_method": [1, 3], "starts": {"HSE06": 6, "r²SCAN": 18}, "largest_force_ev_per_angstrom": 0.033, "relaxed_positions_of_atoms_that_moved_over_0.15_angstrom": {"Ga3": [7.99, 0.48, 5.26], "In15": [-0.22, 1.58, 5.44], "In16": [5.21, 2.39, 5.08], "In19": [1.61, 7.96, 6.84], "In20": [1.98, 0.36, 6.26], "In23": [0.1, 4.0, 2.8], "In26": [0.49, 9.07, 3.24], "In28": [8.71, 3.74, 10.39], "In29": [10.1, 1.12, 1.27], "O30": [9.9, 9.63, 9.31], "O35": [3.44, 3.64, 7.6], "O36": [9.15, 3.33, 8.16], "O37": [1.48, 9.59, 10.89], "O38": [9.56, 8.04, 3.39], "O39": [4.56, 4.47, 5.23], "O42": [6.76, 3.5, 4.16], "O43": [8.07, 0.28, 7.54], "O44": [0.21, 1.34, 8.4], "O46": [1.78, 6.12, 0.85], "O48": [4.96, 9.39, 4.41], "O54": [9.95, 9.96, 1.78], "O55": [3.05, 2.03, 5.25], "O57": [6.15, 0.55, 5.71], "O59": [2.68, 0.85, 9.62], "O65": [1.11, 7.01, 8.89], "O66": [7.35, 8.04, 5.42], "O68": [5.97, 9.12, 7.73], "O69": [6.39, 1.83, 1.33], "O71": [4.63, 1.69, 3.18], "O72": [1.59, 9.39, 5.24], "O73": [0.46, 1.04, 10.95], "O77": [9.42, 10.41, 5.41], "O79": [1.31, 9.83, 8.14], "O80": [11.28, 1.78, 3.02], "O83": [0.33, 3.86, 6.08], "O85": [8.26, 7.45, 8.31], "O86": [9.15, 2.99, 1.78], "O88": [8.84, 1.49, -0.45], "O89": [0.24, 3.74, 0.72], "Zn90": [0.12, 3.4, 7.94], "Zn91": [1.72, 2.62, -0.06], "Zn92": [9.22, 1.39, 8.51], "Zn96": [2.51, 5.31, 8.28], "Zn97": [6.38, 1.21, 7.6], "Zn98": [9.32, 8.54, 5.26], "Zn100": [10.31, 5.45, 5.4], "Zn101": [3.85, 2.53, 9.12], "Zn102": [3.14, 9.06, 3.9], "Zn104": [10.16, 6.97, 8.16], "W105": [0.5, 10.65, 9.59]}}, {"charge": "−1", "unpaired_electrons": 0, "carriers": "some spread over the cell", "bonds_of_the_added_W": "O at 1.76, O at 1.85, O at 1.88, O at 1.95, O at 1.97, O at 2.28 Å", "shortest_new_or_shortened_unbridged_contacts_between_the_films_cations": ["In15–In20 at 2.64 Å"], "other_minima": [{"uncorrected_energy_over_this_in_hse06_ev": 0.09, "unpaired_electrons": 2}, {"uncorrected_energy_over_this_in_hse06_ev": 1.01, "unpaired_electrons": 2}, {"uncorrected_energy_over_this_in_hse06_ev": 1.13, "unpaired_electrons": 0}, {"uncorrected_energy_over_this_in_hse06_ev": 1.96, "unpaired_electrons": 4}], "unpaired_electrons_tried_in_either_method": [0, 2, 4], "starts": {"HSE06": 5, "r²SCAN": 17}, "largest_force_ev_per_angstrom": 0.024, "relaxed_positions_of_atoms_that_moved_over_0.15_angstrom": {"Ga3": [7.99, 0.47, 5.26], "In15": [-0.22, 1.58, 5.44], "In16": [5.21, 2.38, 5.09], "In19": [1.62, 7.96, 6.84], "In20": [1.98, 0.36, 6.27], "In23": [0.1, 4.0, 2.8], "In26": [0.48, 9.07, 3.24], "In28": [8.71, 3.74, 10.39], "In29": [10.1, 1.12, 1.27], "O30": [9.9, 9.64, 9.32], "O35": [3.43, 3.64, 7.61], "O37": [1.48, 9.59, 10.89], "O38": [9.53, 8.05, 3.38], "O39": [4.57, 4.46, 5.24], "O42": [6.77, 3.5, 4.17], "O43": [8.08, 0.27, 7.53], "O44": [0.2, 1.34, 8.41], "O46": [1.77, 6.13, 0.85], "O48": [4.95, 9.39, 4.41], "O54": [9.96, 9.95, 1.77], "O55": [3.06, 2.03, 5.25], "O57": [6.16, 0.54, 5.72], "O59": [2.68, 0.85, 9.62], "O64": [2.32, 5.98, 6.37], "O65": [1.12, 7.03, 8.87], "O66": [7.35, 8.04, 5.42], "O68": [5.96, 9.13, 7.73], "O69": [6.4, 1.83, 1.33], "O71": [4.63, 1.7, 3.18], "O72": [1.59, 9.4, 5.25], "O73": [0.47, 1.05, 10.96], "O77": [9.43, 10.4, 5.4], "O79": [1.31, 9.84, 8.14], "O80": [11.27, 1.77, 3.03], "O83": [0.33, 3.86, 6.08], "O85": [8.27, 7.45, 8.3], "O86": [9.15, 3.0, 1.78], "O88": [8.84, 1.49, -0.45], "O89": [0.24, 3.73, 0.72], "Zn90": [0.12, 3.41, 7.94], "Zn91": [1.73, 2.62, -0.06], "Zn92": [9.22, 1.4, 8.5], "Zn96": [2.51, 5.32, 8.28], "Zn97": [6.39, 1.2, 7.6], "Zn98": [9.31, 8.53, 5.25], "Zn100": [10.31, 5.44, 5.41], "Zn101": [3.85, 2.53, 9.11], "Zn102": [3.14, 9.06, 3.9], "Zn104": [10.17, 6.95, 8.15], "W105": [0.5, 10.65, 9.59]}}]}